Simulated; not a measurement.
{"formula": "Na2Mn2Cl3F3", "space_group": "R32", "property": "band gap", "method": {"name": "HSE06, without phonons or spin–orbit coupling", "program": "dft"}, "notes": ["HSE06's band edges were sought on its k-mesh, at points where the ground state's bands lie at or near their edges, and where its own levels pointed to a narrower gap. So a place that symmetry doesn't fix is usually taken from those bands, and is only rough.", "Excitations within a partly filled d shell can absorb light far below this gap.", "Coordinates of k are in the reciprocal axes of the conventional cell.", "The remaining notes are on the crystal's structure and ground state.", "r²SCAN+U can choose the wrong magnetic order, or give one to a crystal that really has none."], "values": {"band_gap_eV": 5.2, "gap_type": "indirect, but nearly direct", "valence_top_at": "near k = (0, 0, 0.33)", "conduction_bottom_at": "Γ", "least_direct_gap_eV": 5.22, "least_direct_gap_at": "Γ", "sizes_of_the_largest_moments_within_atomic_spheres_μB": {"Mn": 4.27}}, "structure": {"cell": {"a": 6.227, "c": 16.178}, "sites": [["Na", "6c", 0, 0, 0.1366], ["Mn", "6c", 0, 0, 0.4095], ["Cl", "9d", 0.3161, 0, 0], ["F", "9e", 0.7422, 0, 0.5]], "relaxed_in": "r²SCAN+U (U = 1.7 eV on Mn)", "starting_structure": "a calculated one, made by putting other elements into a structure from the Materials Project or the Crystallography Open Database and relaxing it with the learned potential PET-OMat"}, "ground_state": {"method": "r²SCAN+U", "program": "dft", "energy_above_hull_meV_per_atom": 41, "band_gap_eV": 4.39, "magnetic_order": "antiferromagnetic"}, "notes_on_the_results": {"notes": ["At their nearest, the two edges' k-points lie 0.13 Å⁻¹ apart."], "on_the_method": {"known_error": "We have no test on such salts of divalent manganese, and in our tests on ten ionic halides without moments, to which it gave 4 to 6 eV, HSE06 was 1.1 to 2.6 eV narrower than the measured band gap."}}, "run_times": {"this_property": ["HSE06 single point with band energies (10 atoms, 3×3×3 k-mesh, bands at 4 k-points, spin-polarised): 50 s on 16 vCPUs (Intel Xeon)."]}}